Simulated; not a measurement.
{"formula": "BaNi2Al", "space_group": "Pmmn", "property": "relaxed structure and formation energy", "method": {"name": "r²SCAN", "program": "dft", "known_error": "On alloys and other crystals with few anions or none in our tests, it missed measured formation enthalpies by 0.05 eV per atom and volumes by 1.5% on average. Its competing phases and elements may have used any of our builds. Put on one zero, their energies agreed within 0.13 meV per atom in nine of ten, but about one magnetic run in fifty ended in another state."}, "notes": ["The hull is built from a list of measured and predicted phases of these elements, in the same method. Most of those were relaxed by a learned potential and then loosely by DFT, which in a few left the potential's cell as it was.", "In our tests the cohesive energies of 22 transition metals missed by 0.4 eV per atom on average, and a compound carries its elements' errors in proportion.", "The states at the Fermi level are averaged over about 0.1 eV.", "The formation energy is relative to bcc Ba, ferromagnetic fcc Ni and fcc Al.", "Our list of phases has no other structure of this formula, so none was compared."], "values": {"formation_energy_eV_per_atom": -0.28, "energy_above_hull_meV_per_atom": 106, "cohesive_energy_eV_per_atom": 4.01, "band_gap_eV": 0.0, "states_at_fermi_level_per_eV_per_atom": 0.43, "unenhanced_sommerfeld_coefficient_mJ_per_K2_per_mol_of_atoms": 1.02, "density_g_per_cm3": 5.5, "volume_Å3_per_atom": 21.28, "magnetic_order": "none", "dimensions_of_bonding": 3, "is_polar": false, "nearest_neighbours_Å": {"Ni–Al": 2.42, "Ba–Ni": 3.05}, "neighbours": {"Ba": "8 Ni (2 at 3.05, 2 at 3.45 and 4 at 3.47 Å, the nearest two 48° apart) and 6 Al (2 at 3.54 and 4 at 3.78 Å)", "Ni": "3 Al (2 at 2.42 and 1 at 2.44 Å), 3 Ni (1 at 2.47 and 2 at 2.52 Å) and 4 Ba (1 at 3.05, 1 at 3.45 and 2 at 3.47 Å)", "Al": "6 Ni (4 at 2.42 and 2 at 2.44 Å) and 6 Ba (2 at 3.54 and 4 at 3.78 Å)"}, "lowest_mixture_of_other_formulas": [{"formula": "Ni2Al", "space_group": "Pmma", "share_of_atoms": 0.75, "formation_energy_eV_per_atom": -0.515, "structure_is_by_analogy": true}, {"formula": "Ba", "share_of_atoms": 0.25}], "energy_above_that_mixture_meV_per_atom": 106}, "structure": {"origin_choice": 2, "cell": {"a": 4.172, "b": 6.79, "c": 6.01}, "sites": [["Ba", "2a", 0.25, 0.25, 0.1239], ["Ni", "4e", 0.25, 0.0683, 0.5885], ["Al", "2b", 0.25, 0.75, 0.4008]], "relaxed_in": "r²SCAN", "before_relaxation": {"source": "a guess, made by putting other elements into a known structure and scaling its cell", "space_group": "Pmmn", "origin_choice": 2, "cell": {"a": 4.222, "b": 6.751, "c": 6.068}, "sites": [["Ba", "2a", 0.25, 0.25, 0.1373], ["Ni", "4e", 0.25, 0.0537, 0.6284], ["Al", "2b", 0.25, 0.75, 0.3886]]}}, "notes_on_the_results": {"notes": ["DFT reaches this structure both by itself and after a learned potential has taken the relaxation's first steps. No distortion of lower symmetry was looked for, except any that an order of spins or orbitals brings, so the crystal may be unstable against one.", "No lower state came from starting with parallel spins."]}, "run_times": {"relaxation_and_ground_state": ["The learned potential PET-OMat, first guess at the structure, which DFT may not use (8 atoms): 8 s on 4 vCPUs (AMD EPYC).", "r²SCAN single point, 6 runs (8 atoms): from 8 s (54 k-points, spin-polarised) to 18 s (480 k-points) on 4 vCPUs (AMD EPYC), summing to 75 s.", "r²SCAN relaxation (8 atoms, 224 k-points, 6 steps): 10 s on 16 vCPUs (AMD EPYC).", "r²SCAN relaxation (8 atoms, 90 k-points, 6 steps): 14 s on 4 vCPUs (AMD EPYC).", "r²SCAN single point with band energies (8 atoms, 280 k-points, bands at 246 k-points): 9 s on 16 vCPUs (AMD EPYC).", "Together these used 12 vCPU-minutes."]}}